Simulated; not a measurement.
{"film": "amorphous In–Ga–Zn oxide (In:Ga:Zn = 2:3:1)", "defect": "one added H", "series": "Added H atoms in amorphous In–Ga–Zn oxide (In:Ga:Zn = 2:3:1), from site to site", "method": "Plane-wave PAW DFT in our DFT code, at the one k-point (¼, ¼, ¼) and at the film's own fixed lattice. r²SCAN found the structures, with the middle of a smooth cutoff at 330 eV in the searches and then at 540 eV. HSE06, DD-PBE0 and HISS are single points at those structures, at 510 eV. DD-PBE0 has 1/ε∞ = 0.282 of exact exchange, by the film's calculated ε∞, and HISS is a double range-separated hybrid. An even number of electrons was relaxed without spin, and then tested for a lower magnetic state in r²SCAN, but in the hybrids only at saddles with a narrow gap. \"HSE06, relaxed\" is no single point, but has each structure converged again in HSE06. At each charge DFT relaxed starting structures about the site, and for a full shell that stayed there a learned potential proposed more. The lowest form at the site was taken, which needn't be the lowest in the cell. Where hops were searched, it then settled, step by step, into any lower minimum that it reaches with its electrons kept, either over less than 0.2 eV or, if that minimum is no hop away, by a way no higher than its lowest hop. Values are for the settled form unless they say otherwise. H was searched throughout one sphere, of radius 3.5 Å about an O, so its forms lie at different places. At +1 it's a hydroxyl. At −1 it was searched as H⁻ on metal, and separately as a hydroxyl beside two electrons that metals trap within 4.2 Å of the H, and a level takes the lower of those in each method unless it says otherwise. That second search mostly began by drawing two metals together as the O between them made way. It had no learned potential, hops or settling, so how fast its form arises is unknown, and charge 0 wasn't started from it. A hop moves an O or H by over 1.5 Å to another site, or changes what an H is bonded to. It keeps any trapped electrons at every minimum and saddle on its way, and in r²SCAN has a barrier back of at least 0.15 eV. Its barrier is r²SCAN's highest saddle over the start, with no zero-point energy or correction for images. Where it has several, those within 0.1 eV of that one were tested too, and some lower ones, as where its prefactor is large. Its rate adds the waiting time over any of them that lengthens the wait by a quarter or more in some method. An untested one may still be the slowest. A rate is along that one way, and counts no time in any minimum but the start. A hop's end may fall further. A single hop may be undone, so these aren't the activation energies of diffusion. Climbing-image nudged elastic bands (NEBs) ran towards the likeliest neighbouring minima. A saddle was sought at each hump, and any that converged was relaxed down both sides, until saddles, or NEBs with no hump, joined the two ends, or a few rounds had run. The lowest hops found are given, with each sort of end in turn. Rates are from harmonic transition-state theory with quantum modes and no thermal expansion, times Skodje and Truhlar's tunnelling factor for a parabolic barrier. A prefactor is one saddle's rate divided by exp(−barrier/kT), so it includes the zero-point energy, which the barrier leaves out. Every method's rate has r²SCAN's prefactor, in which any other mode within 15 cm⁻¹ of zero counts as 15. The modes are the whole cell's, at the lower cutoff. Structures and charges are r²SCAN's. In, Ga and Zn count as bonded to O within 2.65, 2.35 and 2.5 Å, and to H within 2.45, 2.2 and 2.25. A bond to O is broken or made if it passes that by 0.15 Å on both sides. Coordinates are in Å from the O, the vacant site, the H or the middle of two H.", "film's_making": "The film is modelled by 8 cubic, periodic and stoichiometric cells of 174 atoms, with no surface and no hydrogen of their own. A learned potential cooled each from a melt, at 10 K/ps from 1,900 to 700 K, at no pressure. r²SCAN relaxed the cells to zero pressure, though a cube keeps a shear stress of about 1 GPa, and aged them: it put a vacancy (neutral, and +2) or a proton at each O, or a hydride beside each metal atom, relaxed, undid that and relaxed again, and kept any form that was over 0.04 eV lower with no O–O or metal–metal bond. A wider search can still find lower ones. A sputtered or ALD film isn't made so, and its structure may differ.", "known_errors": "At 34 sites r²SCAN's search was repeated with twice the effort and another seed. Of their 50 lowest barriers, 37 stayed within 0.05 eV. The rest moved by a median of 24%, and three several-fold, mostly as the defect began in another form. At the full cutoff and with opposite finite differences, 12 hops' r²SCAN prefactors moved by 0.08 of a decade (root mean square; 20%), but the harmonic approximation itself wasn't tested. Converged again in cells eight times as large, in r²SCAN at the lower cutoff, 61 barriers moved by 0.10 eV (root mean square; 12% of their mean), and most where the defect rearranges the film widely. Nine more had saddles whose filled level lay over r²SCAN's conduction edge or within 0.3 eV of it, and at least four of those ionised. Even with their electrons kept at the defect, the nine fell by 25% on average (17% in HSE06 at those structures), and two by over 75%. At the same structures, 31 r²SCAN barriers differed in VASP by 0.05 eV (root mean square; 6%). Against the RPA at the same structures, 36 barriers of defects with H were on average 12% lower in r²SCAN, and 7 to 8% in HSE06 and DD-PBE0, while HISS's scattered by 12%. For 24 of bare vacancies, the root mean square difference was 5% in HSE06 and DD-PBE0, 10% in r²SCAN and 14% in HISS. ", "lab_check": "We found no measurement of single hops in a film, or of H⁻'s, so only H⁺'s long-range diffusion was tested. For H⁺ in crystalline In₂O₃, HSE06's diffusivity at 450 °C was 6 times the measured one, within our bar of 30 times, but its activation energy was 44% (0.21 eV) too high, which misses our bar of 25%. In amorphous InGaZnO₄, HSE06's diffusivity (a geometric mean of eight cells) was off from four measured ones by a factor of 12 (from the logarithms' root mean square), within the bar of 30, being about 12 times too low at 100 °C and 19 times too high at 400. Its activation energy was 54% (0.44 eV) over the slope through those four, which misses the bar of 25%, and the other methods' were 46 to 68% over. The search was widened after the first comparison, in which HSE06 had a factor of 14 and 61%. The four are from one study, by way of a later paper's figure, of films rich in H whose ratio we took to be 1:1:1, and don't lie on one line: deuterium's slope up to 200 °C is 0.89 eV, and H's from 300 °C is 1.29. In crystalline ZnO, where we set no bar as measured slopes disagree, HSE06's diffusivity at 300 °C was about 85 times two measured ones, which traps may lower. Models of films' anneals and transistors' drift that were built on like calculations have missed their tests against measurements.", "cell": {"atoms": "In24 Ga36 Zn12 O102", "side_Å": 12.95, "film's_density_g/cm³": 5.81}, "site": "cell 3, site 127, an O that was chosen at random, apart from its cell's others", "charges": [{"charge": "+1", "start": {"hydrogen_is": "a hydroxyl", "hydrogen": [{"nearest_O_Å": 0.978, "next_O_Å": 1.99, "between_those_O_Å": 2.9, "nearest_O's_metals": "Ga at 1.96 Å (5 O), Ga at 1.97 Å (5 O)", "Bader_charge_e": 0.61}]}, "search": "36 relaxations at neighbouring places, 92 NEBs and 112 saddles, after pooling with another search in this cell", "hops": [{"hop": "the proton moves to another O", "saddles_on_the_way": 4, "H_moves_Å": [1.56], "film's_change": {"furthest_move": "O by 1.51 Å", "move_over_0.5_Å": "7 O, 1 In and 2 Ga", "bonds_broken": "2 In–O, 5 Ga–O and 1 Zn–O", "bonds_made": "5 In–O, 3 Ga–O and 1 Zn–O"}, "saddle": {"its_unstable_mode_moves_most": "H", "hydrogen": [{"nearest_O_Å": 1.162, "next_O_Å": 1.34, "between_those_O_Å": 2.49, "nearest_O's_metals": "Ga at 1.89 Å (4 O), In at 2.21 Å (5 O), In at 2.30 Å (6 O)", "Bader_charge_e": 0.63}], "atoms_within_3.5_Å_of_the_moving_H_xyz": "H 0.00 0.00 0.00; O -0.81 0.48 -0.68; O 1.07 -0.40 0.70; Ga -0.65 -0.28 -2.41; Ga 1.11 0.92 2.15; O 1.05 -0.86 -2.30; O 1.00 2.34 0.91; Ga 1.21 -2.23 0.97; In -0.25 2.71 -0.77; Ga 2.38 0.17 -1.54; O 1.76 1.95 -1.53; O -0.36 0.18 3.01; In -2.90 0.96 -0.15; O -0.53 -2.77 1.49; O -3.14 -0.94 1.17", "imaginary_wavenumber_cm⁻¹": 664}, "end": {"hydrogen_is": "a hydroxyl", "hydrogen": [{"nearest_O_Å": 0.97, "next_O_Å": 2.68, "between_those_O_Å": 3.24, "nearest_O's_metals": "Ga at 1.90 Å (4 O), In at 2.18 Å (6 O)", "Bader_charge_e": 0.62}]}, "end_over_the_start_eV": {"r²SCAN": 0.22, "HSE06": 0.35, "DD-PBE0": 0.37, "HISS": 0.46, "HSE06, relaxed": 0.36}, "barrier_eV": {"r²SCAN": 0.68, "HSE06": 0.66, "DD-PBE0": 0.66, "HISS": 0.61, "HSE06, relaxed": 0.65}, "barrier's_range_across_methods": {"eV": 0.07, "percent_of_their_mean": 11}, "zero-point_change_eV": -0.06, "other_saddles_that_slow_it": [{"over_r²SCAN's_highest_eV": {"r²SCAN": -0.08, "HSE06": -0.02, "DD-PBE0": -0.01, "HISS": 0.03}, "imaginary_wavenumber_cm⁻¹": 65, "zero-point_change_eV": 0.01, "prefactor_THz": {"100 °C": 6.0, "250 °C": 6.4, "400 °C": 6.5}}], "rates": {"100 °C": {"prefactor_THz": 63.0, "log10_of_the_rate_per_second": {"r²SCAN": 4.3, "HSE06": 4.0, "DD-PBE0": 3.9, "HISS": 4.1, "HSE06, relaxed": 4.2}, "range_in_decades": 0.4, "H's_rate_over_D's": 2.3}, "250 °C": {"prefactor_THz": 29.0, "log10_of_the_rate_per_second": {"r²SCAN": 6.6, "HSE06": 6.5, "DD-PBE0": 6.4, "HISS": 6.6, "HSE06, relaxed": 6.6}, "range_in_decades": 0.2, "H's_rate_over_D's": 1.8}, "400 °C": {"prefactor_THz": 19.0, "log10_of_the_rate_per_second": {"r²SCAN": 7.9, "HSE06": 7.8, "DD-PBE0": 7.8, "HISS": 7.9, "HSE06, relaxed": 7.9}, "range_in_decades": 0.1, "H's_rate_over_D's": 1.6}}, "notes": ["Its rates, and H's over D's (in r²SCAN), count the other saddle given too, while the barrier and the prefactor beside them are those of r²SCAN's highest alone. A height over it is from single points at both saddles, as the search left them, with spin tested only at a narrow gap. Relaxed HSE06 takes HSE06's."]}, {"hop": "the proton moves to another O", "saddles_on_the_way": 4, "H_moves_Å": [3.4], "film's_change": {"furthest_move": "O by 1.49 Å", "move_over_0.5_Å": "6 O, 2 Ga and 1 In", "bonds_broken": "1 In–O, 4 Ga–O and 1 Zn–O", "bonds_made": "3 In–O and 3 Ga–O"}, "saddle": {"its_unstable_mode_moves_most": "H", "hydrogen": [{"nearest_O_Å": 1.111, "next_O_Å": 1.38, "between_those_O_Å": 2.46, "nearest_O's_metals": "Ga at 1.88 Å (4 O), Ga at 2.16 Å (5 O), In at 2.34 Å (6 O)", "Bader_charge_e": 0.63}], "atoms_within_3.5_Å_of_the_moving_H_xyz": "H 0.00 0.00 0.00; O 0.75 0.22 -0.79; O -1.18 0.06 0.73; Ga -0.54 0.97 -1.92; Ga -1.59 -1.69 0.82; O -0.91 -2.29 -0.80; In 2.15 1.47 0.62; O 2.29 -0.36 1.57; O 0.39 1.78 2.13; Ga -1.65 1.51 1.87; Ga 1.85 -0.72 -2.38; O -1.87 -0.09 -2.58; O 1.40 3.06 -0.51; O -1.11 2.71 -1.80; O 0.63 0.56 -3.34; Ga 2.96 -1.77 0.55", "imaginary_wavenumber_cm⁻¹": 402}, "end": {"hydrogen_is": "a hydroxyl", "hydrogen": [{"nearest_O_Å": 0.969, "next_O_Å": 2.32, "between_those_O_Å": 2.81, "nearest_O's_metals": "Ga at 1.95 Å (4 O), Ga at 2.04 Å (5 O), In at 2.44 Å (6 O)", "Bader_charge_e": 0.59}]}, "end_over_the_start_eV": {"r²SCAN": 0.53, "HSE06": 0.61, "DD-PBE0": 0.62, "HISS": 0.66}, "barrier_eV": {"r²SCAN": 0.72, "HSE06": 0.68, "DD-PBE0": 0.66, "HSE06, relaxed": 0.69}, "barrier's_range_across_methods": {"eV": 0.14, "percent_of_their_mean": 21}, "zero-point_change_eV": -0.03, "other_saddles_that_slow_it": [{"over_r²SCAN's_highest_eV": {"r²SCAN": -0.19, "HSE06": -0.26, "DD-PBE0": -0.29, "HISS": -0.37}, "imaginary_wavenumber_cm⁻¹": 485, "zero-point_change_eV": 0.08, "prefactor_THz": {"100 °C": 0.6, "250 °C": 0.9, "400 °C": 1.1}}], "rates": {"100 °C": {"prefactor_THz": 18.0, "log10_of_the_rate_per_second": {"r²SCAN": 3.6, "HSE06": 4.1, "DD-PBE0": 4.3, "HISS": 5.5, "HSE06, relaxed": 4.0}, "range_in_decades": 1.9, "H's_rate_over_D's": 2.8}, "250 °C": {"prefactor_THz": 11.0, "log10_of_the_rate_per_second": {"r²SCAN": 6.1, "HSE06": 6.5, "DD-PBE0": 6.6, "HISS": 7.5, "HSE06, relaxed": 6.4}, "range_in_decades": 1.4, "H's_rate_over_D's": 2.1}, "400 °C": {"prefactor_THz": 7.7, "log10_of_the_rate_per_second": {"r²SCAN": 7.4, "HSE06": 7.8, "DD-PBE0": 7.9, "HISS": 8.6, "HSE06, relaxed": 7.7}, "range_in_decades": 1.1, "H's_rate_over_D's": 1.8}}, "notes": ["In DD-PBE0 and HISS there is little or no barrier back, so the end wouldn't last.", "Its rates, and H's over D's (in r²SCAN), count the other saddle given too, while the barrier and the prefactor beside them are those of r²SCAN's highest alone. A height over it is from single points at both saddles, as the search left them, with spin tested only at a narrow gap. Relaxed HSE06 takes HSE06's."]}, {"hop": "the proton moves to another O", "saddles_on_the_way": 7, "at_the_highest": "a rearrangement on the way", "H_moves_Å": [3.52], "film's_change": {"furthest_move": "O by 1.57 Å", "move_over_0.5_Å": "11 O, 1 In and 4 Ga", "bonds_broken": "4 In–O, 4 Ga–O and 2 Zn–O", "bonds_made": "3 In–O and 5 Ga–O"}, "saddle": {"its_unstable_mode_moves_most": "O", "hydrogen": [{"nearest_O_Å": 0.999, "next_O_Å": 1.77, "between_those_O_Å": 2.73, "nearest_O's_metals": "Ga at 1.93 Å (5 O), In at 2.21 Å (6 O), In at 2.34 Å (6 O)", "Bader_charge_e": 0.6}], "moving_O's_metals": "Ga at 1.83 Å (5 O), In at 2.07 Å (6 O)", "atoms_within_3.5_Å_of_the_moving_O_xyz": "O 0.00 0.00 0.00; H 1.50 -0.89 0.31; Ga 0.99 1.20 -0.96; In -1.54 -1.39 0.02; O -0.67 -1.15 2.21; O 0.63 2.56 0.53; O 1.21 -0.09 -2.42; In -1.48 0.99 2.05; O 2.39 -1.13 0.70; Ga 0.97 -1.89 -2.12; O -0.68 -2.56 -1.52; O -2.96 -0.09 1.07; O 2.08 0.67 2.48; O 2.93 1.40 -0.64; In 1.34 -1.41 2.77; Ga 3.23 0.58 1.01; O 0.77 2.68 -2.06", "imaginary_wavenumber_cm⁻¹": 92}, "end": {"hydrogen_is": "a hydroxyl", "hydrogen": [{"nearest_O_Å": 1.026, "next_O_Å": 1.49, "between_those_O_Å": 2.51, "nearest_O's_metals": "Ga at 1.91 Å (5 O), In at 2.16 Å (6 O), In at 2.29 Å (6 O)", "Bader_charge_e": 0.63}]}, "end_over_the_start_eV": {"r²SCAN": 0.4, "HSE06": 0.42, "DD-PBE0": 0.42, "HISS": 0.4, "HSE06, relaxed": 0.37}, "barrier_eV": {"r²SCAN": 0.72, "HSE06": 0.79, "DD-PBE0": 0.8, "HISS": 0.83, "HSE06, relaxed": 0.75}, "barrier's_range_across_methods": {"eV": 0.11, "percent_of_their_mean": 14}, "zero-point_change_eV": -0.02, "other_saddles_that_slow_it": [{"over_r²SCAN's_highest_eV": {"r²SCAN": -0.08, "HSE06": -0.13, "DD-PBE0": -0.14, "HISS": -0.19}, "imaginary_wavenumber_cm⁻¹": 82, "zero-point_change_eV": 0.01, "prefactor_THz": {"100 °C": 6.6, "250 °C": 7.4, "400 °C": 7.8}}], "rates": {"100 °C": {"prefactor_THz": 18.0, "log10_of_the_rate_per_second": {"r²SCAN": 3.4, "HSE06": 2.5, "DD-PBE0": 2.4, "HISS": 2.0, "HSE06, relaxed": 3.1}, "range_in_decades": 1.4, "H's_rate_over_D's": 1.1}, "250 °C": {"prefactor_THz": 16.0, "log10_of_the_rate_per_second": {"r²SCAN": 6.1, "HSE06": 5.5, "DD-PBE0": 5.4, "HISS": 5.2, "HSE06, relaxed": 5.9}, "range_in_decades": 0.9, "H's_rate_over_D's": 1.1}, "400 °C": {"prefactor_THz": 15.0, "log10_of_the_rate_per_second": {"r²SCAN": 7.6, "HSE06": 7.2, "DD-PBE0": 7.1, "HISS": 6.9, "HSE06, relaxed": 7.5}, "range_in_decades": 0.7, "H's_rate_over_D's": 1.1}}, "notes": ["Its rates, and H's over D's (in r²SCAN), count the other saddle given too, while the barrier and the prefactor beside them are those of r²SCAN's highest alone. A height over it is from single points at both saddles, as the search left them, with spin tested only at a narrow gap. Relaxed HSE06 takes HSE06's."]}]}, {"charge": "−1", "start": {"hydrogen_is": "H on metal", "hydrogen": [{"nearest_O_Å": 2.396, "its_metals": "Zn at 1.67 Å (4 O), Ga at 2.04 Å (4 O), In at 2.17 Å (5 O), In at 2.32 Å (6 O)", "Bader_charge_e": -0.5}]}, "search": "22 relaxations at neighbouring places, 12 NEBs and 20 saddles", "ionising": "It can give electrons to the conduction band, as it becomes a hydroxyl. In r²SCAN the lowest such way found has its top 1.07 eV over the start. That is only an upper bound, and has no rate, since the band lies well over its true edge at this k-point.", "hops": [{"hop": "H moves among the metals", "saddles_on_the_way": 1, "H_moves_Å": [3.42], "film's_change": {"furthest_move": "O by 0.46 Å", "bonds_broken": "2 In–O"}, "saddle": {"its_unstable_mode_moves_most": "H", "hydrogen": [{"nearest_O_Å": 2.094, "its_metals": "In at 1.70 Å (4 O), In at 2.04 Å (6 O)", "Bader_charge_e": -0.39}], "atoms_within_3.5_Å_of_the_moving_H_xyz": "H 0.00 0.00 0.00; In -0.99 0.53 1.28; In 1.13 -1.32 -1.07; O 0.37 0.55 -1.99; O 0.35 -2.07 0.75; Ga 0.91 1.99 -0.98; O -0.23 2.39 0.45; O 0.57 0.07 2.69; Zn 2.04 1.08 1.83; O 2.89 -0.65 -0.24; O -0.36 -1.84 -2.40; O -3.00 0.67 0.67; Zn 1.31 -1.76 2.38; O 2.53 2.12 0.08; Ga -0.94 -0.01 -3.25", "imaginary_wavenumber_cm⁻¹": 424}, "end": {"hydrogen_is": "H on metal", "hydrogen": [{"nearest_O_Å": 2.381, "its_metals": "In at 1.81 Å (4 O), In at 2.31 Å (6 O)", "Bader_charge_e": -0.42}]}, "end_over_the_start_eV": {"r²SCAN": 0.23, "HSE06": 0.2, "DD-PBE0": 0.2, "HISS": 0.17, "HSE06, relaxed": 0.21}, "barrier_eV": {"r²SCAN": 0.87, "HSE06": 0.79, "DD-PBE0": 0.78, "HISS": 0.73, "HSE06, relaxed": 0.8}, "barrier's_range_across_methods": {"eV": 0.14, "percent_of_their_mean": 18}, "zero-point_change_eV": -0.01, "rates": {"100 °C": {"prefactor_THz": 4.8, "log10_of_the_rate_per_second": {"r²SCAN": 0.9, "HSE06": 2.0, "DD-PBE0": 2.1, "HISS": 2.9, "HSE06, relaxed": 1.8}, "range_in_decades": 1.9, "H's_rate_over_D's": 1.4}, "250 °C": {"prefactor_THz": 5.1, "log10_of_the_rate_per_second": {"r²SCAN": 4.3, "HSE06": 5.1, "DD-PBE0": 5.1, "HISS": 5.7, "HSE06, relaxed": 5.0}, "range_in_decades": 1.4, "H's_rate_over_D's": 1.3}, "400 °C": {"prefactor_THz": 5.4, "log10_of_the_rate_per_second": {"r²SCAN": 6.2, "HSE06": 6.8, "DD-PBE0": 6.9, "HISS": 7.3, "HSE06, relaxed": 6.7}, "range_in_decades": 1.1, "H's_rate_over_D's": 1.3}}}, {"hop": "H moves among the metals", "saddles_on_the_way": 1, "H_moves_Å": [3.09], "film's_change": {"furthest_move": "O by 1.82 Å", "move_over_0.5_Å": "4 O and 1 Zn", "bonds_broken": "1 In–O, 1 Ga–O and 1 Zn–O", "bonds_made": "3 In–O, 3 Ga–O and 1 Zn–O"}, "saddle": {"its_unstable_mode_moves_most": "O", "hydrogen": [{"nearest_O_Å": 2.216, "its_metals": "Zn at 1.56 Å (3 O), Ga at 2.07 Å (5 O), Zn at 2.11 Å (4 O)", "Bader_charge_e": -0.42}], "moving_O's_metals": "Ga at 1.79 Å (4 O), Ga at 1.84 Å (5 O)", "atoms_within_3.5_Å_of_the_moving_O_xyz": "O 0.00 0.00 0.00; Ga 0.50 1.38 1.03; Ga -0.09 -0.48 -1.78; H -1.83 0.63 -1.58; O -1.21 -2.00 -1.10; O 1.77 0.28 1.96; Ga 2.62 -0.67 0.60; O 1.19 0.98 -2.47; Zn -2.18 1.90 -0.75; Zn -2.84 -0.90 -0.55; O 1.55 2.62 0.22; In -0.18 -3.02 0.54; O 1.93 -2.39 0.29; O 1.17 -1.75 -2.41; O -0.56 -1.99 2.46; O -0.49 2.19 2.36", "imaginary_wavenumber_cm⁻¹": 155}, "end": {"hydrogen_is": "H on metal", "hydrogen": [{"nearest_O_Å": 2.261, "its_metals": "Zn at 1.60 Å (3 O), Ga at 1.71 Å (4 O)", "Bader_charge_e": -0.47}]}, "end_over_the_start_eV": {"r²SCAN": 0.2, "HSE06": 0.32, "DD-PBE0": 0.34, "HISS": 0.45, "HSE06, relaxed": 0.3}, "barrier_eV": {"r²SCAN": 1.07, "HSE06": 1.13, "DD-PBE0": 1.14, "HISS": 1.19, "HSE06, relaxed": 1.13}, "barrier's_range_across_methods": {"eV": 0.12, "percent_of_their_mean": 11}, "zero-point_change_eV": -0.02, "rates": {"100 °C": {"prefactor_THz": 51.0, "log10_of_the_rate_per_second": {"r²SCAN": -0.7, "HSE06": -1.5, "DD-PBE0": -1.7, "HISS": -2.3, "HSE06, relaxed": -1.5}, "range_in_decades": 1.7, "H's_rate_over_D's": 1.1}, "250 °C": {"prefactor_THz": 51.0, "log10_of_the_rate_per_second": {"r²SCAN": 3.4, "HSE06": 2.8, "DD-PBE0": 2.7, "HISS": 2.3, "HSE06, relaxed": 2.9}, "range_in_decades": 1.2, "H's_rate_over_D's": 1.0}, "400 °C": {"prefactor_THz": 52.0, "log10_of_the_rate_per_second": {"r²SCAN": 5.7, "HSE06": 5.3, "DD-PBE0": 5.2, "HISS": 4.8, "HSE06, relaxed": 5.3}, "range_in_decades": 0.9, "H's_rate_over_D's": 1.0}}}]}], "note_on_the_runs": "A run of rough relaxations has up to four, with the time of all and the steps of the longest.", "run_times": ["rough r²SCAN relaxations of a search, in our DFT code, 10 runs (175 atoms): 129 to 402 s each on 8 vCPUs (AMD EPYC).", "rough r²SCAN bands, with their saddles and descents, in our DFT code, 66 runs (175 atoms): 138 to 4,107 s each on 8 vCPUs (AMD EPYC, AMD EPYC 9755, Intel Xeon).", "rough r²SCAN relaxations of a search, in our DFT code, 7 runs (175 atoms): 414 to 628 s each on 4 vCPUs (AMD EPYC, Intel Xeon).", "rough r²SCAN bands, with their saddles and descents, in our DFT code, 38 runs (175 atoms): 210 to 3,724 s each on 4 vCPUs (AMD EPYC, Intel Xeon).", "a rough r²SCAN saddle and its descents, in our DFT code (175 atoms): 617 s on 4 vCPUs (Intel Xeon).", "r²SCAN saddle search and single point, in our DFT code, 6 runs (175 atoms): 342 to 737 s each on 8 vCPUs (AMD EPYC 9755, Intel Xeon).", "single points in HSE06, DD-PBE0, HISS, with the search for lower states, in our DFT code, 10 runs (175 atoms): 41 to 73 s each on one H100.", "HSE06 saddle search and single point, in our DFT code, 5 runs (175 atoms): 31 to 69 s each on one H100.", "r²SCAN relaxation and single point, in our DFT code, 5 runs (175 atoms): 244 to 427 s each on 8 vCPUs (Intel Xeon).", "HSE06 relaxation and single point, in our DFT code, 5 runs (175 atoms): 25 to 51 s each on one H100.", "the whole cell's rough r²SCAN force constants, by finite differences, in our DFT code, 10 runs (175 atoms): 184 to 260 s each on one H100.", "single points in r²SCAN, HSE06, DD-PBE0, HISS, with the search for lower states, in our DFT code, 6 runs (175 atoms): 41 to 61 s each on one H100."]}